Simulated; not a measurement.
{"series": "β-Hydride elimination from OiPr in MO2(OiPr)2, in the gas", "what_changes": "the central atom, M", "about": "These values are gathered from the members' own records, and the series may have further members that aren't given here. A pair of members is compared in the methods that have both. The methods disagree on it if two put it in opposite orders, each by more than any stated margin, and it's otherwise too close to tell if one is within that margin. Signs are counted likewise. A percentage is null where the mean size is within the margin. Agreement between methods doesn't show that they're right.", "quantities": [{"quantity": "the reaction's enthalpy at 298 K, in kJ/mol", "methods_and_checks": ["Single points, in Gaussian bases, on PBE0-D3(BJ) structures, with shared vibrational and spin–orbit terms. CCSD(T) is in a triple-zeta basis, with MP2's correction to quadruple zeta. A member may never have been made. The check that follows covers only the members that are marked as within it. On 16 measured enthalpies of reductive elimination (of H2, CH4, SiH4 or a halogen, mostly from groups 13 and 14), ωB97M-V is off by a mean of 11 kJ/mol (3.7%), and passes the marks that were set beforehand."], "members": [{"member": "CrO2(OiPr)2", "ωB97M-V": 117.1, "PBE0-D3(BJ)": 138.0, "r²SCAN-D4": 156.4, "ωB97M(2)": 145.0, "CCSD(T)": 131.8}, {"member": "WO2(OiPr)2", "ωB97M-V": 163.7, "PBE0-D3(BJ)": 173.0, "r²SCAN-D4": 175.9, "ωB97M(2)": 168.3, "CCSD(T)": 172.3}], "agreement": {"margin": 4.0, "all methods": {"on_each_member's_sign": {"agree": 2, "disagree": 0}, "on_each_pair's_order": {"agree": 1, "disagree": 0}}, "PBE0-D3(BJ) against ωB97M-V": {"on_each_member's_sign": {"agree": 2, "disagree": 0}, "on_each_pair's_order": {"agree": 1, "disagree": 0}, "mean_difference": 15.1, "mean_absolute_difference_as_percent_of_the_mean_size": 10.8, "mean_absolute_difference_in_changes_between_members_as_percent_of_their_mean_size": 24.9}, "r²SCAN-D4 against ωB97M-V": {"on_each_member's_sign": {"agree": 2, "disagree": 0}, "on_each_pair's_order": {"agree": 1, "disagree": 0}, "mean_difference": 25.8, "mean_absolute_difference_as_percent_of_the_mean_size": 18.3, "mean_absolute_difference_in_changes_between_members_as_percent_of_their_mean_size": 58.2}, "ωB97M(2) against ωB97M-V": {"on_each_member's_sign": {"agree": 2, "disagree": 0}, "on_each_pair's_order": {"agree": 1, "disagree": 0}, "mean_difference": 16.3, "mean_absolute_difference_as_percent_of_the_mean_size": 11.6, "mean_absolute_difference_in_changes_between_members_as_percent_of_their_mean_size": 50.0}, "CCSD(T) against ωB97M-V": {"on_each_member's_sign": {"agree": 2, "disagree": 0}, "on_each_pair's_order": {"agree": 1, "disagree": 0}, "mean_difference": 11.7, "mean_absolute_difference_as_percent_of_the_mean_size": 8.3, "mean_absolute_difference_in_changes_between_members_as_percent_of_their_mean_size": 13.1}}}, {"quantity": "the saddle point's enthalpy over the separate reactants at 298 K, in kJ/mol", "methods_and_checks": ["Single points, in Gaussian bases, on PBE0-D3(BJ) structures, with shared vibrational and spin–orbit terms. CCSD(T) is in a triple-zeta basis, with MP2's correction to quadruple zeta. A member may never have been made. The check that follows covers only the members that are marked as within it. A check on 9 measured activation energies (of β-hydride elimination from alkyls of B, Al and Ga, and of the decay of SiH4, Si2H6 and GeH4) missed its marks, as only 5 gave a saddle in PBE0. With ωB97M-V added for such saddles, 9 of the same cases give one, and ωB97M-V is off by a mean of 10 kJ/mol (6.3%), and most on Si2H6, whose saddle lies under its products. Its changes between like molecules are 83% off, and too few are clear for a verdict."], "members": [{"member": "CrO2(OiPr)2", "ωB97M-V": 179.4, "PBE0-D3(BJ)": 192.3, "r²SCAN-D4": 196.2, "ωB97M(2)": 181.4, "CCSD(T)": 178.5}, {"member": "WO2(OiPr)2", "ωB97M-V": 173.5, "PBE0-D3(BJ)": 179.1, "r²SCAN-D4": 173.8, "ωB97M(2)": 172.2, "CCSD(T)": 179.0}], "agreement": {"margin": 4.0, "all methods": {"on_each_member's_sign": {"agree": 2, "disagree": 0}, "on_each_pair's_order": {"agree": 0, "disagree": 0, "too_close_to_tell": 1}}, "PBE0-D3(BJ) against ωB97M-V": {"on_each_member's_sign": {"agree": 2, "disagree": 0}, "on_each_pair's_order": {"agree": 1, "disagree": 0}, "mean_difference": 9.25, "mean_absolute_difference_as_percent_of_the_mean_size": 5.2, "mean_absolute_difference_in_changes_between_members_as_percent_of_their_mean_size": 123.7}, "r²SCAN-D4 against ωB97M-V": {"on_each_member's_sign": {"agree": 2, "disagree": 0}, "on_each_pair's_order": {"agree": 1, "disagree": 0}, "mean_difference": 8.55, "mean_absolute_difference_as_percent_of_the_mean_size": 4.8, "mean_absolute_difference_in_changes_between_members_as_percent_of_their_mean_size": 279.7}, "ωB97M(2) against ωB97M-V": {"on_each_member's_sign": {"agree": 2, "disagree": 0}, "on_each_pair's_order": {"agree": 1, "disagree": 0}, "mean_difference": 0.35, "mean_absolute_difference_as_percent_of_the_mean_size": 0.9, "mean_absolute_difference_in_changes_between_members_as_percent_of_their_mean_size": 55.9}, "CCSD(T) against ωB97M-V": {"on_each_member's_sign": {"agree": 2, "disagree": 0}, "on_each_pair's_order": {"agree": 0, "disagree": 0, "too_close_to_tell": 1}, "mean_difference": 2.3, "mean_absolute_difference_as_percent_of_the_mean_size": 1.8, "mean_absolute_difference_in_changes_between_members_as_percent_of_their_mean_size": 108.5}}}]}